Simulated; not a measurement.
{"formula": "Ca4Nb2O9", "space_group": "P2_1/c", "property": "orbital make-up of the electronic states", "method": {"name": "r²SCAN, with Löwdin's projections of the states", "program": "our DFT code", "known_error": "In our tests on 61 crystals, our DFT code and VASP agreed within 0.05 eV on a centre and 1 point on a share nine times in ten, but another choice of orbitals often changes a share by 10 to 60% of itself, and typically moves a centre by 0.1 eV, or by 0.3 for an early metal's d and 0.7 for a metal's p."}, "notes": ["Our DFT code projects the states on free atoms' orbitals, made orthogonal by Löwdin's method, and our own script averages over energy, so counts and shares are approximate.", "A shell's centre is the mean energy of the middle 80% of its filled states, over all its element's atoms, and its marks are the means around their 10% and 90% points. Its count includes its share of the bonds, so a formally empty shell has one too.", "What a shell has below the lowest energy that is counted, as in the 2s bands of N, O and F, is left out, so its count can be short.", "Energies are from the valence-band top, and states are counted down to −12 eV. A shell may have gaps between its marks, so its centre is a mean and needn't be a level. Weight in a distant band can pull a mark far out, and the centre too.", "The shares of the highest filled and the lowest empty state are means over any states that are degenerate with them. Those within 0.3 eV can differ, since a flatter band nearby can outweigh that state.", "The rest of the states lies in shells that aren't named, such as most elements' outer s, or in no orbital, as between the atoms. Most metals' empty p shells aren't projected on, so their neighbours' counts and shares take in part of that weight.", "The empty d shell of Ca is projected on for the shares, and not for the counts.", "The d shell of Ca is wide enough to take in part of the neighbours' states, so its weight in the filled states can be too high.", "The remaining notes are on the crystal's structure and ground state.", "In a wide-gap oxide of Ti, V, Nb, Ta, Mo or W, the gap in r²SCAN is typically 0 to 15% below the measured edge of absorption, by our tests."], "structure": {"cell": {"a": 9.82, "b": 5.522, "c": 17.049, "beta": 123.98}, "sites": [["Ca", "2a", 0, 0, 0], ["Ca", "2d", 0.5, 0, 0.5], ["Ca", "4e", 0.0449, 0.0204, 0.3917], ["Ca", "4e", 0.2865, 0.5022, 0.7705], ["Ca", "4e", 0.3777, 0.0164, 0.0738], ["Nb", "4e", 0.1767, 0.5103, 0.3371], ["Nb", "4e", 0.33, 0.5082, 0.1621], ["O", "4e", 0.0474, 0.7005, 0.7502], ["O", "4e", 0.1244, 0.6159, 0.4246], ["O", "4e", 0.1714, 0.1699, 0.5515], ["O", "4e", 0.1995, 0.7018, 0.6291], ["O", "4e", 0.2232, 0.0926, 0.7341], ["O", "4e", 0.2636, 0.2095, 0.4025], ["O", "4e", 0.3798, 0.6777, 0.3989], ["O", "4e", 0.4434, 0.6183, 0.1066], ["O", "4e", 0.4791, 0.2134, 0.2175]], "relaxed_in": "r²SCAN", "starting_structure": "a calculated one from the Materials Project"}, "values": {"filled_shells": {"Nb 4d": {"electrons_per_atom": 2.6, "centre_eV": -3.13, "lower_mark_eV": -3.9, "upper_mark_eV": -2.0}, "O 2p": {"electrons_per_atom": 5.1, "centre_eV": -1.59, "lower_mark_eV": -3.5, "upper_mark_eV": -0.3}}, "shares_within_0.3_eV_of_the_valence_band_top_percent": {"O 2p": 95, "Ca 3d": 3, "Nb 4d": 1, "the rest": 2}, "shares_within_0.3_eV_of_the_conduction_band_bottom_percent": {"Nb 4d": 72, "O 2p": 16, "Ca 3d": 8, "the rest": 4}, "shares_of_the_highest_filled_state_percent": {"O 2p": 96, "Ca 3d": 2, "the rest": 2}, "shares_of_the_lowest_empty_state_percent": {"Nb 4d": 72, "O 2p": 14, "Ca 3d": 9, "the rest": 5}}, "ground_state": {"method": "r²SCAN", "program": "our DFT code", "energy_above_hull_meV_per_atom": 0, "magnetic_order": "none"}, "run_times": {"this_property": ["Our DFT code, r²SCAN single point with density of states, 2 runs (60 atoms, 45 k-points, 240-point k-mesh for the density of states): 2.5 to 4.9 min each on 16 vCPUs.", "Of these, the runs added for the analysis of the shells used 41 vCPU-minutes.", "Of these, the runs added for the analysis of the band edges used 79 vCPU-minutes."]}}